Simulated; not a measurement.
{"formula": "YCoSi2", "space_group": "P2_1/m", "property": "electric field gradients and quadrupole couplings", "method": {"name": "r²SCAN", "program": "dft", "known_error": "In our tests on 74 crystals, none a known magnet or with a U, 83 quadrupole couplings lay typically 10% from the measured ones, but small ones can be far off, and in four salts with nearly degenerate d orbitals Fe's Mössbauer splittings were mostly 1.6 to 3 times too large."}, "notes": ["The gradients are for atoms at rest. Vzz is the tensor's principal value of largest size. A coupling is the size of eQVzz/h, for the isotope's tabulated quadrupole moment Q (Stone, IAEA, INDC(NDS)-0833, 2021). A site's number counts its element's sites in the structure's order.", "The gradients are those of the magnetic state, whose order, uneven filling of the orbitals or slight distortion can give a site a gradient or an asymmetry that the structure's symmetry forbids. Where it makes a site's atoms differ, the largest is given. An NQR line leaves out the hyperfine field of that order, which would split it.", "The remaining notes are on the crystal's structure and ground state.", "r²SCAN can give a metal moments that are too large, or that the real one lacks, and can choose the wrong order."], "caution": "Some of these results are doubtful; see the notes after them.", "values": {"sites": {"Y": {"Vzz_1e21_V_per_m2": 1.84, "asymmetry": 0.04}, "Co": {"Vzz_1e21_V_per_m2": 4.19, "asymmetry": 0.8, "Vzz_axis": "at 23° to its shortest bond (to Si)", "isotope": "59Co", "quadrupole_coupling_size_MHz": 42.6, "highest_NQR_line_MHz": 8.5}, "Si1": {"Vzz_1e21_V_per_m2": 2.4, "asymmetry": 0.82}, "Si2": {"Vzz_1e21_V_per_m2": -1.22, "asymmetry": 0.12}}}, "structure": {"cell": {"a": 4.218, "b": 3.953, "c": 7.949, "beta": 103.17}, "sites": [["Y", "2e", 0.1011, 0.25, 0.2053], ["Co", "2e", 0.3778, 0.25, 0.6163], ["Si", "2e", 0.4563, 0.25, 0.907], ["Si", "2e", 0.8224, 0.25, 0.5067]], "relaxed_in": "r²SCAN", "starting_structure": "a guess, made by putting other elements into another crystal's structure, and relaxing or resizing it with learned potentials"}, "ground_state": {"method": "r²SCAN", "program": "dft", "energy_above_hull_meV_per_atom": 0, "magnetic_order": "ferromagnetic"}, "notes_on_the_results": {"notes": ["By Löwdin's projections, Co's d orbitals hold 8.03 electrons, and dxy + dx²−y² − (dxz + dyz)/2 − dz² is +0.11, with z along the axis of Vzz. These counts move charge from anions to cations, so they compare only between sites with like neighbours, and to about 0.03 electron. A positive imbalance makes Vzz more positive, but uneven p orbitals, which aren't counted, often outweigh it.", "At Y, Si1 and Si2, a coarser mesh of k-points may change the gradient by up to a quarter, or by 0.04 × 10²¹ V/m² where it is small.", "Where the asymmetry is near 1, Vzz's sign and axis say little."]}, "run_times": {"this_property": ["r²SCAN single point with electric field gradients, 2 runs (8 atoms, spin-polarised): 75 s (1,456 k-points) and 2.5 min (3,080 k-points) on 16 vCPUs (AMD EPYC).", "r²SCAN single point (8 atoms, 672 k-points, spin-polarised): 44 s on 16 vCPUs (AMD EPYC).", "Together these used 73 vCPU-minutes."]}}